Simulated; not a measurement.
{"formula": "C4H12F6N2Si", "space_group": "C2/c", "property": "orbital make-up of the electronic states", "method": {"name": "r²SCAN+rVV10, with Löwdin's projections of the states", "program": "our DFT code", "known_error": "In our tests on 61 crystals, our DFT code and VASP agreed within 0.05 eV on a centre and 1 point on a share nine times in ten, but another choice of orbitals often changes a share by 10 to 60% of itself, and typically moves a centre by 0.1 eV, or by 0.3 for an early metal's d and 0.7 for a metal's p."}, "notes": ["Our DFT code projects the states on free atoms' orbitals, made orthogonal by Löwdin's method, and our own script averages over energy, so counts and shares are approximate.", "A shell's centre is the mean energy of the middle 80% of its filled states, over all its element's atoms, and its marks are the means around their 10% and 90% points. Its count includes its share of the bonds, so a formally empty shell has one too.", "What a shell has below the lowest energy that is counted, as in the 2s bands of N, O and F, is left out, so its count can be short.", "Energies are from the valence-band top, and states are counted down to −12 eV. A shell may have gaps between its marks, so its centre is a mean and needn't be a level. Weight in a distant band can pull a mark far out, and the centre too.", "The shares of the highest filled and the lowest empty state are means over any states that are degenerate with them. Those within 0.3 eV can differ, since a flatter band nearby can outweigh that state.", "The remaining notes are on the crystal's structure and ground state.", "In a crystal of molecules, the gap in r²SCAN+rVV10 was typically 35 to 45% narrower than by G₀W₀ in our tests."], "caution": "Some of these results are doubtful; see the notes after them.", "structure": {"cell": {"a": 10.642, "b": 7.139, "c": 11.061, "beta": 98.8}, "sites": [["N", "8f", 0.2249, 0.1275, 0.3975], ["H", "8f", 0.0648, 0.2663, 0.4407], ["H", "8f", 0.1221, 0.3533, 0.3089], ["H", "8f", 0.1695, 0.026, 0.35], ["H", "8f", 0.1708, 0.4287, 0.988], ["H", "8f", 0.1877, 0.0114, 0.5618], ["H", "8f", 0.1986, 0.3497, 0.6475], ["Si", "4e", 0, 0.7773, 0.25], ["C", "8f", 0.1497, 0.3028, 0.4019], ["C", "8f", 0.2286, 0.4486, 0.4781], ["F", "8f", 0.0173, 0.0541, 0.6466], ["F", "8f", 0.0236, 0.3896, 0.6473], ["F", "8f", 0.1603, 0.2227, 0.7995]], "relaxed_in": "r²SCAN+rVV10", "starting_structure": "a measured one from the Crystallography Open Database"}, "values": {"filled_shells": {"N 2p": {"electrons_per_atom": 3.8, "centre_eV": -5.56, "lower_mark_eV": -9.3, "upper_mark_eV": -1.4}, "H 1s": {"electrons_per_atom": 0.6, "centre_eV": -4.19, "lower_mark_eV": -9.4, "upper_mark_eV": -1.2}, "Si 3p": {"electrons_per_atom": 0.6, "centre_eV": -3.87, "lower_mark_eV": -4.1, "upper_mark_eV": -3.2}, "C 2p": {"electrons_per_atom": 3.0, "centre_eV": -3.32, "lower_mark_eV": -7.5, "upper_mark_eV": -1.1}, "F 2p": {"electrons_per_atom": 5.7, "centre_eV": -1.76, "lower_mark_eV": -4.3, "upper_mark_eV": -0.2}}, "shares_within_0.3_eV_of_the_valence_band_top_percent": {"F 2p": 95, "C 2p": 2, "H 1s": 1, "N 2p": 1}, "shares_within_0.3_eV_of_the_conduction_band_bottom_percent": {"H 1s": 45, "C 2p": 10, "F 2p": 1, "Si 3p": 1, "the rest": 42}, "shares_of_the_highest_filled_state_percent": {"F 2p": 98, "C 2p": 1}, "shares_of_the_lowest_empty_state_percent": {"H 1s": 47, "C 2p": 9, "F 2p": 1, "the rest": 43}}, "ground_state": {"method": "r²SCAN+rVV10", "program": "our DFT code", "energy_above_hull_meV_per_atom": 91, "magnetic_order": "none"}, "notes_on_the_results": {"notes": ["The rest of the states lies in shells that aren't named, such as most elements' outer s, or in no orbital, as between the atoms. At the conduction-band bottom it is so large that the named shells are a poor description.", "The remaining notes are on the crystal's structure and ground state.", "Its volume ends 6% smaller than in the measured structure from which it began. The calculation leaves out thermal and zero-point expansion."]}, "run_times": {"this_property": ["Our DFT code, r²SCAN+rVV10 single point with density of states (50 atoms, 75 k-points, 500-point k-mesh for the density of states): 58 s on 16 vCPUs (AMD EPYC)."]}}